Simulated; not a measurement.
{"formula": "C13H11BrO5", "space_group": "P-1", "property": "effective masses", "method": {"name": "r²SCAN+rVV10 without spin–orbit coupling or phonons, as the bare bands' conductivity masses, averaged over each edge's carriers at 300 K", "program": "The DFT code and BoltzTraP2 26.3.1"}, "notes": ["A carrier's mass is the harmonic mean over directions.", "The distance to the next band is the least at one k-point, among the states within 0.1 eV of the edge.", "A density-of-states mass gives the effective density of states at 300 K, and can lie under the conductivity mass where a band isn't parabolic.", "Values are capped at 50 mₑ. A heavier mass is only rough, and the interpolation's noise can make it far too light.", "Coordinates of k are in the reciprocal axes of the conventional cell.", "The remaining notes are on the crystal's structure and ground state.", "In a crystal of molecules, the gap in r²SCAN+rVV10 was typically 35 to 45% narrower than by G₀W₀ in our tests."], "caution": "Some of these results are doubtful; see the notes after them.", "values": {"electron_mass_mₑ": 2.9, "electron_masses_by_direction_mₑ": {"at 6° from the normal to the ac plane": 1.2, "at 6° from [101]": 5.6, "at 23° from a": 23}, "electron_density_of_states_mass_mₑ": 3.9, "effective_density_of_conduction_states_at_300_K_per_cm3": 2e+20, "conduction_bottom_at": "zone-boundary point k = (0, 0.5, −0.5)", "distance_to_the_next_conduction_band_eV": 0.08, "hole_mass_mₑ": 16, "hole_masses_by_direction_mₑ": {"at 12° from [111]": 7.0, "at 6° from [1−11]": 31, "at 24° from a": "over 50"}, "hole_density_of_states_mass_mₑ": 14, "effective_density_of_valence_states_at_300_K_per_cm3": 1.2e+21, "valence_top_at": "near k = (0.3, −0.52, 0.34)", "distance_to_the_next_valence_band_eV": 0.01}, "structure": {"cell": {"a": 6.118, "b": 9.488, "c": 10.783, "alpha": 102.82, "beta": 101.62, "gamma": 92.85}, "sites": [["C", "2i", -0.007, 0.0155, 0.3357], ["C", "2i", 0.0172, 0.5085, 0.2289], ["C", "2i", 0.0319, 0.7661, 0.3096], ["C", "2i", 0.0733, 0.372, 0.7081], ["C", "2i", 0.1429, 0.9914, 0.8015], ["C", "2i", 0.2141, 0.5286, 0.186], ["C", "2i", 0.2115, 0.8737, 0.972], ["C", "2i", 0.2384, 0.7857, 0.2745], ["C", "2i", 0.2411, 0.0446, 0.3476], ["C", "2i", 0.3286, 0.6646, 0.2106], ["C", "2i", 0.3361, 0.6429, 0.5699], ["C", "2i", 0.3415, 0.1956, 0.3932], ["C", "2i", 0.3547, 0.9296, 0.3135], ["H", "2i", 0.0657, 0.8991, 0.5968], ["H", "2i", 0.0644, 0.5997, 0.7863], ["H", "2i", 0.136, 0.7799, 0.9956], ["H", "2i", 0.2243, 0.3845, 0.6722], ["H", "2i", 0.1623, 0.6499, 0.5778], ["H", "2i", 0.1978, 0.9735, 0.042], ["H", "2i", 0.3459, 0.5952, 0.4698], ["H", "2i", 0.3874, 0.8646, 0.9703], ["H", "2i", 0.421, 0.5784, 0.6333], ["H", "2i", 0.484, 0.6802, 0.1795], ["H", "2i", 0.4671, 0.0588, 0.6822], ["O", "2i", 0.0611, 0.1173, 0.6304], ["O", "2i", 0.0861, 0.8766, 0.8439], ["O", "2i", 0.2387, 0.2976, 0.4301], ["O", "2i", 0.2851, 0.0887, 0.8622], ["O", "2i", 0.4406, 0.7902, 0.6109], ["Br", "2i", 0.3247, 0.3652, 0.0899]], "relaxed_in": "r²SCAN+rVV10", "starting_structure": "a measured one from the Crystallography Open Database"}, "ground_state": {"method": "r²SCAN+rVV10", "program": "dft", "energy_above_hull_meV_per_atom": 271, "magnetic_order": "none"}, "notes_on_the_results": {"notes": ["The valence band comes within 0.02 eV of its top at the zone-boundary point k = (0, 0.5, −0.5) too.", "Holes, whose edge lies at a point near k = (0.3, −0.52, 0.34): 6.95 mₑ at 12° from [111], 30.7 at 6° from [1−11] and 160 at 24° from a, with a harmonic mean of 16.4. Their band comes within 0.02 eV of that edge at the zone-boundary point k = (0, 0.5, −0.5), where the gap counts as direct. Their density-of-states mass, with all bands and valleys, is 13.5 mₑ. At the edge's own wavevector, the next band lies 0.10 eV lower. Among the states within 0.1 eV of the edge, that vertical distance falls to about 0.01 eV.", "The remaining notes are on the crystal's structure and ground state.", "Its volume ends 7% smaller than in the measured structure from which it began. The calculation leaves out thermal and zero-point expansion."], "on_the_method": {"known_error": "We have no test on crystals of molecules or on bands as narrow as its holes', whose masses depend strongly on the functional, and whose real carriers often hop as small polarons."}}, "run_times": {"this_property": ["r²SCAN+rVV10 single point with band energies, 6 runs (60 atoms, 16 k-points): from 4 s (bands at 1 k-point) to 54 s (bands at 284 k-points) on 16 vCPUs, summing to 3.2 min.", "BoltzTraP2, band interpolation and Boltzmann transport (60 atoms, 4 bands, 523 irreducible k-points): 6 s on 4 vCPUs (AMD EPYC).", "Together these used 51 vCPU-minutes."]}}